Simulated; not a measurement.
{"formula": "BaPd6Sn4", "space_group": "P-6m2", "property": "Bader charges", "method": {"name": "r²SCAN, with Bader's analysis of the density", "program": "our DFT code", "known_error": "In our tests on over 100 crystals, our DFT code's and VASP's mean charges of an element differed by 0.01 e in the median, and by about 0.3 e at most, in perchlorates, where our DFT code's match a calculation with all the electrons."}, "notes": ["Sites are numbered by element in the order of the structure's list, and are given only where an element's atoms differ by 0.05 e or more.", "A Bader charge is not an oxidation state: in a salt it's usually smaller, and in an alloy it also counts how the atoms share the space.", "Our own script averages the atoms' charges, and gives any maximum of the density on a bond between two like atoms of a non-metal or metalloid to those atoms.", "Electrons between the atoms, as in an electride, count as an atom's unless the density has a maximum there.", "The values leave out spin–orbit coupling."], "structure": {"cell": {"a": 7.642, "c": 4.381}, "sites": [["Ba", "1a", 0, 0, 0], ["Pd", "3j", 0.5382, 0.4618, 0], ["Pd", "3k", 0.2075, 0.7925, 0.5], ["Sn", "1c", "1/3", "2/3", 0], ["Sn", "3k", 0.8019, 0.1981, 0.5]], "relaxed_in": "r²SCAN", "starting_structure": "a calculated one from the Alexandria database"}, "values": {"mean_charges_e": {"Ba": 1.25, "Pd": -0.49, "Sn": 0.41}, "charges_of_unlike_sites_e": {"Sn1": 0.66, "Sn2": 0.33}, "mean_basin_volumes_Å3": {"Ba": 24.8, "Pd": 19.8, "Sn": 19.5}}, "ground_state": {"method": "r²SCAN", "program": "our DFT code", "energy_above_hull_meV_per_atom": 27, "magnetic_order": "none"}, "run_times": {"this_property": ["Our DFT code, r²SCAN single point with Bader charges (11 atoms, 539 k-points): 53 s on 4 vCPUs (AMD EPYC)."]}}